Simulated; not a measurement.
{"formula": "La2CoNi", "space_group": "Amm2", "property": "electric field gradients and quadrupole couplings", "method": {"name": "r²SCAN", "program": "our DFT code", "known_error": "In our tests on 74 crystals, none a known magnet or with a U, 83 quadrupole couplings lay typically 10% from the measured ones, but small ones can be far off, and in four salts with nearly degenerate d orbitals Fe's Mössbauer splittings were mostly 1.6 to 3 times too large."}, "notes": ["The gradients are for atoms at rest. Vzz is the tensor's principal value of largest size. A coupling is the size of eQVzz/h, for the isotope's tabulated quadrupole moment Q (Stone, IAEA, INDC(NDS)-0833, 2021). A site's number counts its element's sites in the structure's order.", "The gradient at Ni is less sure than the known error says. In our repeats of gradients over 0.3 × 10²¹ V/m² that passed our other checks, our DFT code's and VASP's sizes differed by over a quarter at 17 of 48 sites of Ni and 12 of 44 of Ir, against 4% of all others.", "The gradients are those of the magnetic state, whose order, uneven filling of the orbitals or slight distortion can give a site a gradient or an asymmetry that the structure's symmetry forbids. Where it makes a site's atoms differ, the largest is given. An NQR line leaves out the hyperfine field of that order, which would split it.", "The remaining notes are on the crystal's structure and ground state.", "r²SCAN puts the magnetic metals Cr, Fe and Co too low in energy beside many of their compounds, so one that has been made can seem unstable, most of all where that element is among its competing phases.", "r²SCAN can give a metal moments that are too large, or that the real one lacks, and can choose the wrong order."], "caution": "Some of these results are doubtful; see the notes after them.", "structure": {"cell": {"a": 3.967, "b": 3.932, "c": 12.358}, "sites": [["La", "2a", 0, 0, 0], ["La", "2b", 0.5, 0, 0.2696], ["Co", "2a", 0, 0, 0.6847], ["Ni", "2b", 0.5, 0, 0.5696]], "relaxed_in": "r²SCAN", "starting_structure": "a calculated one from the Alexandria database"}, "values": {"sites": {"La1": {"Vzz_1e21_V_per_m2": 3.0, "asymmetry": 0.37, "isotope": "139La", "quadrupole_coupling_size_MHz": 14.9, "highest_NQR_line_MHz": 3.16}, "La2": {"Vzz_1e21_V_per_m2": -1.32, "asymmetry": 0.4, "isotope": "139La", "quadrupole_coupling_size_MHz": 6.6, "highest_NQR_line_MHz": 1.39}, "Co": {"Vzz_1e21_V_per_m2": 1.8, "asymmetry": 0.83, "Vzz_axis": "along b", "isotope": "59Co", "quadrupole_coupling_size_MHz": 18.3, "highest_NQR_line_MHz": 3.63}, "Ni": {"Vzz_1e21_V_per_m2": -3.26, "asymmetry": 0.97, "isotope": "61Ni", "quadrupole_coupling_size_MHz": 12.8, "highest_NQR_line_MHz": 7.3}}}, "ground_state": {"method": "r²SCAN", "program": "our DFT code", "energy_above_hull_meV_per_atom": 89, "magnetic_order": "antiferromagnetic"}, "notes_on_the_results": {"notes": ["By Löwdin's projections, Co's d orbitals hold 7.80 electrons, and dxy + dx²−y² − (dxz + dyz)/2 − dz² is −0.10, with z along the axis of Vzz. These counts move charge from anions to cations, so they compare only between sites with like neighbours, and to about 0.03 electron. A positive imbalance makes Vzz more positive, but uneven p orbitals, which aren't counted, often outweigh it.", "At La1, La2 and Ni, a coarser mesh of k-points may change the gradient by up to a quarter, or by 0.04 × 10²¹ V/m² where it is small.", "Where the asymmetry is near 1, Vzz's sign and axis say little."]}, "run_times": {"this_property": ["Our DFT code, r²SCAN single point with electric field gradients, 2 runs (8 atoms, spin-polarised): 64 s (1,014 k-points) and 96 s (2,080 k-points) on 16 vCPUs (AMD EPYC).", "Our DFT code, r²SCAN single point (8 atoms, 480 k-points, spin-polarised): 46 s on 16 vCPUs (AMD EPYC).", "Together these used 55 vCPU-minutes."]}}